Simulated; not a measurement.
{"formula": "Sr4Nb2O9", "space_group": "P1", "property": "Bader charges", "method": {"name": "r²SCAN, with Bader's analysis of the density", "program": "our DFT code", "known_error": "In our tests on over 100 crystals, our DFT code's and VASP's mean charges of an element differed by 0.01 e in the median, and by about 0.3 e at most, in perchlorates, where our DFT code's match a calculation with all the electrons."}, "notes": ["Sites are numbered by element in the order of the structure's list, and are given only where an element's atoms differ by 0.05 e or more.", "A Bader charge is not an oxidation state: in a salt it's usually smaller, and in an alloy it also counts how the atoms share the space.", "Our own script averages the atoms' charges, and gives any maximum of the density on a bond between two like atoms of a non-metal or metalloid to those atoms.", "The remaining notes are on the crystal's structure and ground state.", "The gap in r²SCAN is typically 20 to 30% too narrow, by our tests."], "caution": "The crystal's structure or ground state is in some doubt; see the notes after the results.", "structure": {"cell": {"a": 5.833, "b": 5.82, "c": 14.698, "alpha": 89.24, "beta": 88.17, "gamma": 59.99}, "sites": [["Sr", "1a", 0, 0, 0], ["Sr", "1a", -0.0026, -0.0077, 0.7401], ["Sr", "1a", 0.3098, 0.3381, 0.3152], ["Sr", "1a", 0.3277, 0.327, 0.8259], ["Sr", "1a", 0.6143, 0.6957, 0.4152], ["Sr", "1a", 0.6274, 0.6641, 0.1566], ["Sr", "1a", 0.6444, 0.6934, 0.6544], ["Sr", "1a", 0.9227, 0.0426, 0.4934], ["Nb", "1a", 0.3142, 0.3306, 0.0753], ["Nb", "1a", 0.2934, 0.3478, 0.5795], ["Nb", "1a", 0.6746, 0.6579, 0.9129], ["Nb", "1a", 0.9595, 0.0029, 0.242], ["O", "1a", -0.0444, 0.4827, 0.0257], ["O", "1a", -0.0262, 0.6017, 0.5139], ["O", "1a", 0.1798, 0.6573, 0.1544], ["O", "1a", 0.1062, 0.561, 0.6908], ["O", "1a", 0.1881, 0.1486, 0.172], ["O", "1a", 0.183, 0.0841, 0.6084], ["O", "1a", 0.2042, 0.8321, 0.3335], ["O", "1a", 0.4235, 0.7991, 0.8219], ["O", "1a", 0.4478, 0.1344, 0.4617], ["O", "1a", 0.4353, 0.4959, -0.0177], ["O", "1a", 0.4486, -0.0107, 0.0032], ["O", "1a", 0.5107, 0.4988, 0.5396], ["O", "1a", 0.5915, 0.138, 0.6695], ["O", "1a", 0.6663, 0.1804, 0.1331], ["O", "1a", 0.8889, 0.3195, 0.8617], ["O", "1a", 0.739, 0.8681, 0.2793], ["O", "1a", 0.8759, 0.8077, 0.8755], ["O", "1a", 0.7629, 0.3327, 0.3022]], "relaxed_in": "r²SCAN", "starting_structure": "a calculated one from the Materials Project"}, "values": {"mean_charges_e": {"Sr": 1.61, "Nb": 2.82, "O": -1.34}, "charges_of_unlike_sites_e": {"Sr1": 1.64, "Sr2": 1.57, "Sr3": 1.63, "Sr4": 1.63, "Sr5": 1.58, "Sr6": 1.64, "Sr7": 1.6, "Sr8": 1.61, "Nb1": 2.84, "Nb2": 2.85, "Nb3": 2.79, "Nb4": 2.8, "O1": -1.34, "O2": -1.38, "O3": -1.36, "O4": -1.38, "O5": -1.37, "O6": -1.38, "O7": -1.3, "O8": -1.3, "O9": -1.41, "O10": -1.33, "O11": -1.36, "O12": -1.35, "O13": -1.41, "O14": -1.35, "O15": -1.3, "O16": -1.29, "O17": -1.26, "O18": -1.31}, "mean_basin_volumes_Å3": {"Sr": 16.7, "Nb": 9.1, "O": 14.5}}, "ground_state": {"method": "r²SCAN", "program": "our DFT code", "energy_above_hull_meV_per_atom": 37, "magnetic_order": "none"}, "notes_on_the_results": {"notes": ["The remaining notes are on the crystal's structure and ground state.", "The crystal's relaxation moved far from the starting structure.", "Started from a learned potential's guess instead, DFT relaxes the crystal into another form, with space group P-1 and 14.47 Å³ per atom, which is 8 meV per atom lower.", "The crystal lies 37 meV per atom above another structure of this formula, one from the Materials Project in space group P6_3/m."]}, "run_times": {"this_property": ["Our DFT code, r²SCAN single point with Bader charges (30 atoms, 112 k-points): 49 s on 16 vCPUs (AMD EPYC)."]}}